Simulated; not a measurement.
{"formula": "DyAl2Si2", "space_group": "P-3m1", "property": "electric field gradients and quadrupole couplings", "method": {"name": "r²SCAN", "program": "our DFT code", "known_error": "In our tests on 74 crystals, 83 quadrupole couplings of various elements lay typically 10% from the measured ones, and within 25% four times in five, though small ones can be far off."}, "notes": ["The gradients are for atoms at rest. Vzz is the tensor's principal value of largest size. A coupling is the size of eQVzz/h, for the isotope's tabulated quadrupole moment Q (Stone, IAEA, INDC(NDS)-0833, 2021).", "In our tests on five metals of lanthanides with 4f in the core, each relaxed in both codes, our DFT code's and VASP's gradients at atoms other than the lanthanide and Pt differed by up to a quarter, and small ones and their asymmetries by more.", "Any hyperfine field from the 4f moments of Dy is left out.", "The remaining notes are on the crystal's structure and ground state.", "Dy is calculated as trivalent, with its 4f electrons held in the core, so their moment and levels are left out. Its PAW file is pslibrary's, regenerated with an added f projector that was set by agreement with VASP."], "caution": "Some of these results are doubtful; see the notes after them.", "values": {"sites": {"Dy": {"Vzz_1e21_V_per_m2": null}, "Al": {"Vzz_1e21_V_per_m2": -0.19, "asymmetry": 0.0, "Vzz_axis": "along c (towards a neighbouring Si)", "isotope": "27Al", "quadrupole_coupling_size_MHz": 0.679, "highest_NQR_line_MHz": 0.204}, "Si": {"Vzz_1e21_V_per_m2": -0.49, "asymmetry": 0.0}}}, "structure": {"cell": {"a": 4.173, "c": 6.592}, "sites": [["Dy", "1a", 0, 0, 0], ["Al", "2d", "1/3", "2/3", 0.3571], ["Si", "2d", "1/3", "2/3", 0.7396]], "relaxed_in": "r²SCAN", "starting_structure": "a measured one from the Crystallography Open Database"}, "ground_state": {"method": "r²SCAN", "program": "our DFT code", "energy_above_hull_meV_per_atom": 0, "magnetic_order_without_4f_moments": "none"}, "notes_on_the_results": {"notes": ["In 10²¹ V/m², Vzz comes out as −1.55 (asymmetry 0.00) at Dy. That isn't given as a value, since the 4f electrons are frozen as a round shell, which leaves out their own gradient.", "At Al, a coarser mesh of k-points changes the gradient by 6%.", "By Löwdin's projections, Al's p orbital along the axis of Vzz holds 0.66 electrons, and the two across it 0.64 each on average. These counts move charge from anions to cations, so they compare only between sites with like neighbours, and to about 0.03 electron. In our tests an imbalance of under 0.2 electron followed the gradient poorly.", "At Si, a coarser mesh of k-points may change the gradient by up to a quarter, or by 0.04 × 10²¹ V/m² where it is small."]}, "run_times": {"this_property": ["Our DFT code, r²SCAN single point with electric field gradients (5 atoms, 5,200 k-points): 8 s on 16 vCPUs (AMD EPYC).", "Our DFT code, r²SCAN single point with electric field gradients (5 atoms, 2,250 k-points): 12 s on 4 vCPUs (AMD EPYC).", "Our DFT code, r²SCAN single point (5 atoms, 1,125 k-points): 9 s on 4 vCPUs (AMD EPYC).", "Together these used 3.5 vCPU-minutes."]}}